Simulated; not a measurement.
{"formula": "Rh3Ir4", "space_group": "I4/mmm", "property": "Bader charges", "method": {"name": "r²SCAN, with Bader's analysis of the density", "program": "our DFT code", "known_error": "In our tests on over 100 crystals, our DFT code's and VASP's mean charges of an element differed by 0.01 e in the median, and by about 0.3 e at most, in perchlorates, where our DFT code's match a calculation with all the electrons."}, "notes": ["Sites are numbered by element in the order of the structure's list, and are given only where an element's atoms differ by 0.05 e or more.", "A Bader charge is not an oxidation state: in a salt it's usually smaller, and in an alloy it also counts how the atoms share the space.", "Our own script averages the atoms' charges, and gives any maximum of the density on a bond between two like atoms of a non-metal or metalloid to those atoms.", "Electrons between the atoms, as in an electride, count as an atom's unless the density has a maximum there.", "The values leave out spin–orbit coupling."], "structure": {"cell": {"a": 2.705, "c": 26.784}, "sites": [["Rh", "2a", 0, 0, 0], ["Rh", "4e", 0, 0, 0.2861], ["Ir", "4e", 0, 0, 0.1428], ["Ir", "4e", 0, 0, 0.4277]], "relaxed_in": "r²SCAN", "starting_structure": "a calculated one from the Alexandria database"}, "values": {"mean_charges_e": {"Rh": 0.05, "Ir": -0.04}, "charges_of_unlike_sites_e": {"Rh1": 0.08, "Rh2": 0.03}, "mean_basin_volumes_Å3": {"Rh": 13.5, "Ir": 14.4}}, "ground_state": {"method": "r²SCAN", "program": "our DFT code", "energy_above_hull_meV_per_atom": 9, "magnetic_order": "none"}, "run_times": {"this_property": ["Our DFT code, r²SCAN single point with Bader charges (7 atoms, 900 k-points): 25 s on 4 vCPUs (AMD EPYC)."]}}